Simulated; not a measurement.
{"material": "amorphous Si₃₉Al₂₈Y₂₅B₈ oxynitride with 49% N", "family": "silicate glasses and oxynitrides", "design": {"base": "Si", "second": "Al", "second_percent": 28, "third": "B", "third_percent": 8, "fourth": "Y", "fourth_percent": 25, "nitrogen": 49}, "nominal_atomic_percent": {"Al": 11.86, "B": 3.39, "N": 28.25, "O": 29.4, "Si": 16.52, "Y": 10.59}, "method": "One cell of this glass, which learned potentials quenched from the melt and DFT then relaxed. One cell's values scatter about the glass's. Springs kept the hot anions from pairing. So fast a quench leaves more disorder than a real glass has, and the composition may really crystallise or unmix. VASP then calculated the cells in r²SCAN+rVV10 at one k-point, without spin. A cell counts as relaxed if no force is over 0.15 eV/Å. A learned potential proposes how the ions follow a strain or a field, and directions in which it slides are pinned. That can leave one cell's modulus a fifth too high. The moduli are Voigt's averages, an upper bound. Neighbours are counted within 1.32 times the cation's usual distance to its three nearest anions, and their means are over the cations. The mean bond length averages each kind of bond's median. The formation energy is from the elements' crystals and molecules, whose runs had their own cutoff and k-meshes, with no correction. The electrons' responses are plain r²SCAN's. The spectrum is of independent electrons on a finer mesh, with the empty bands raised by HSE06's shift. Tauc's line is fitted where α is 30,000 to 200,000 per cm, and no gap is given where it ends well below the cells' lowest transitions. The index is at 633 nm, from ε∞ in a finite field, with that spectrum's dispersion.", "check_against_measurements": {"summary": "Against measurements on dense films and bulk glasses of oxides and oxynitrides, this method's mean error, and its root-mean-square error in a change, were: density 1% low and 5% (45 cases); Young's modulus 18% low and 21% (29 cases); index 1% high and 3% (34 cases); dielectric constant κ 3% low and 37% (76 cases); Tauc gap 13% low and 23% (31 cases, and 1 with no value). Over amorphous materials of all sorts, they were 1% high and 2% for 50 bond lengths, and 1% high and 13% for 53 coordination numbers. No formation energy or thermal conductivity was compared.", "properties": {"density": {"bar": "met", "least_change_taken_as_resolved": "12%"}, "Young's modulus": {"bar": "missed, with an error in a change of 21% (23% among films), against a bar of 11% and 64% for predicting no change", "least_change_taken_as_resolved": "26%"}, "refractive index": {"bar": "missed, with an error in a change of 4.1% among films, against a bar of 3.5% and 19% for predicting no change", "least_change_taken_as_resolved": "7%"}, "dielectric constant κ": {"bar": "missed, with an error in a change of 37% (45% among films), against a bar of 15% and 90% for predicting no change", "least_change_taken_as_resolved": "45%"}, "Tauc gap": {"bar": "missed, with an error in a change of 23%, against a bar of 9% and 39% for predicting no change", "least_change_taken_as_resolved": "26%"}, "mean bond length": {"bar": "missed, with an error in a change of 2.7% among films, against a bar of 2% and 22% for predicting no change", "least_change_taken_as_resolved": "4%"}, "mean coordination number": {"bar": "missed, with an error in a change of 13% (15% among films), against a bar of 10% and 69% for predicting no change", "least_change_taken_as_resolved": "17%"}}}, "caution": "Some of these results are doubtful; see the notes after them.", "atoms_in_the_cell": {"Al": 12, "B": 3, "N": 27, "O": 29, "Si": 16, "Y": 10}, "density_g_per_cm3": 3.634, "youngs_modulus_gpa": 167.888, "mean_coordination": 4.756, "mean_bond_length_angstrom": 1.981, "formation_energy_ev_per_atom": -2.309, "bulk_modulus_gpa": 128.506, "shear_modulus_gpa": 65.466, "failures": [], "structure_from_the_learned_potential": {"cubic_cell_side_angstrom": 10.517, "positions_angstrom": {"Al": [[7.444, 8.055, 7.327], [3.86, 9.223, 8.46], [1.687, 4.997, 10.37], [6.615, 0.339, 7.054], [6.033, 2.729, 8.48], [4.131, 9.464, 5.509], [3.301, 4.682, 5.211], [9.23, 8.853, 5.593], [9.856, 5.57, 6.395], [1.07, 2.859, 6.793], [7.553, 5.695, 0.763], [3.335, 2.051, 8.773]], "B": [[0.016, 7.562, 7.457], [6.898, 5.276, 7.186], [9.968, 4.099, 1.235]], "N": [[8.72, 1.029, 0.887], [9.239, 7.397, 6.728], [5.105, 3.381, 2.232], [10.092, 9.188, 1.714], [6.632, 10.158, 2.49], [5.621, 5.377, 0.429], [0.801, 0.918, 0.229], [0.197, 3.776, 10.458], [5.583, 8.782, 8.093], [0.589, 0.984, 2.919], [1.107, 6.69, 0.149], [5.01, 5.304, 4.486], [8.581, 4.268, 1.393], [3.188, 0.252, 9.221], [6.397, 6.551, 6.852], [1.531, 2.286, 8.488], [5.856, 8.824, 0.329], [3.985, 2.924, 4.699], [8.09, 7.38, 1.534], [3.72, 6.049, 6.633], [6.886, 0.437, 9.022], [0.089, 6.983, 3.236], [5.124, 0.437, 5.92], [0.233, 9.838, 5.244], [8.439, 8.64, 3.965], [8.588, 1.017, 4.117], [0.829, 6.405, 7.253]], "O": [[2.482, 1.47, 6.224], [3.008, 9.18, 6.889], [6.243, 4.512, 8.135], [4.97, 8.009, 5.131], [9.462, 1.775, 8.97], [7.137, 2.115, 7.104], [2.135, 5.055, 3.851], [2.103, 4.224, 6.454], [10.053, 4.838, 4.774], [2.207, 9.354, 0.823], [8.106, 4.843, 6.762], [5.666, 7.756, 2.647], [7.784, 9.634, 6.431], [3.278, 1.064, 1.373], [0.272, 8.652, 8.272], [0.059, 1.968, 5.57], [3.268, 9.744, 3.968], [8.394, 6.029, 9.735], [3.05, 7.537, 1.885], [3.357, 7.859, 9.583], [4.616, 2.892, 9.858], [10.144, 3.875, 7.215], [3.041, 4.293, 0.926], [2.74, 5.128, 8.917], [7.936, 8.529, 9.015], [4.477, 2.478, 7.477], [0.401, 4.234, 2.309], [6.871, 3.237, 4.192], [7.264, 2.762, 9.883]], "Si": [[4.08, 1.759, 5.98], [6.521, 9.322, 9.41], [2.362, 7.733, 0.388], [5.344, 3.674, 3.921], [5.081, 6.555, 5.74], [8.099, 1.301, 9.861], [9.301, 7.921, 2.657], [10.309, 0.778, 4.433], [2.393, 0.329, 0.188], [6.76, 8.497, 1.706], [0.401, 2.208, 9.717], [4.703, 3.923, 0.649], [10.2, 0.383, 1.497], [0.492, 5.386, 3.557], [7.765, 10.145, 3.675], [2.29, 5.608, 7.414]], "Y": [[1.355, 8.959, 3.32], [8.808, 4.129, 8.978], [4.986, 6.422, 8.873], [9.69, 7.828, 10.197], [4.475, 6.084, 2.413], [4.394, 9.664, 2.132], [2.39, 2.663, 2.646], [8.512, 2.915, 5.628], [1.295, 10.391, 7.272], [7.441, 2.432, 2.133]]}}, "structure_relaxed_by_dft": {"cubic_cell_side_angstrom": 10.505, "positions_angstrom": {"Al": [[7.42, 8.062, 7.325], [3.852, 9.203, 8.451], [1.686, 4.982, 10.364], [6.627, 0.377, 7.034], [6.021, 2.742, 8.472], [4.12, 9.467, 5.499], [3.312, 4.682, 5.216], [9.217, 8.846, 5.592], [9.852, 5.572, 6.386], [1.082, 2.854, 6.783], [7.542, 5.679, 0.774], [3.336, 2.048, 8.765]], "B": [[0.023, 7.554, 7.444], [6.899, 5.278, 7.164], [9.96, 4.085, 1.242]], "N": [[8.705, 1.018, 0.878], [9.228, 7.392, 6.726], [5.104, 3.37, 2.232], [10.077, 9.165, 1.708], [6.616, 10.137, 2.498], [5.623, 5.366, 0.436], [0.781, 0.884, 0.196], [0.196, 3.758, 10.455], [5.574, 8.734, 8.092], [0.583, 0.966, 2.905], [1.092, 6.674, 0.151], [5.021, 5.297, 4.486], [8.578, 4.263, 1.417], [3.209, 0.25, 9.22], [6.397, 6.549, 6.833], [1.53, 2.268, 8.478], [5.849, 8.816, 0.331], [3.985, 2.922, 4.692], [8.071, 7.361, 1.543], [3.723, 6.049, 6.629], [6.865, 0.434, 8.993], [0.095, 6.973, 3.231], [5.131, 0.444, 5.912], [0.227, 9.833, 5.253], [8.434, 8.634, 3.967], [8.582, 1.016, 4.114], [0.844, 6.408, 7.216]], "O": [[2.486, 1.463, 6.216], [3.007, 9.18, 6.883], [6.244, 4.514, 8.121], [4.951, 8.009, 5.126], [9.439, 1.77, 8.946], [7.143, 2.146, 7.1], [2.145, 5.067, 3.858], [2.114, 4.216, 6.447], [10.044, 4.824, 4.766], [2.195, 9.344, 0.821], [8.111, 4.849, 6.742], [5.638, 7.728, 2.64], [7.777, 9.637, 6.426], [3.25, 1.083, 1.37], [0.276, 8.644, 8.273], [0.08, 1.985, 5.542], [3.264, 9.754, 3.959], [8.375, 6.009, 9.721], [3.029, 7.531, 1.891], [3.35, 7.848, 9.577], [4.609, 2.891, 9.85], [10.155, 3.88, 7.215], [3.042, 4.299, 0.94], [2.736, 5.114, 8.909], [7.929, 8.527, 9.012], [4.475, 2.481, 7.468], [0.417, 4.218, 2.318], [6.864, 3.217, 4.19], [7.244, 2.751, 9.883]], "Si": [[4.082, 1.761, 5.969], [6.506, 9.309, 9.4], [2.346, 7.723, 0.389], [5.342, 3.67, 3.919], [5.077, 6.553, 5.729], [8.078, 1.29, 9.84], [9.284, 7.908, 2.661], [10.3, 0.777, 4.426], [2.382, 0.328, 0.182], [6.739, 8.472, 1.712], [0.392, 2.197, 9.698], [4.702, 3.919, 0.655], [10.183, 0.365, 1.481], [0.499, 5.38, 3.555], [7.747, 10.133, 3.684], [2.297, 5.605, 7.405]], "Y": [[1.351, 8.947, 3.306], [8.782, 4.112, 8.947], [4.988, 6.411, 8.866], [9.671, 7.808, 10.184], [4.44, 6.066, 2.42], [4.384, 9.668, 2.117], [2.381, 2.666, 2.667], [8.523, 2.938, 5.6], [1.283, 10.386, 7.281], [7.428, 2.42, 2.122]]}}, "notes_on_the_results": {"known_limit": "Over the 6 cells of amorphous Si₃₉Al₂₈Y₂₅B₈ oxynitride with 49% N, 5 of the 20 B atoms have only two neighbours. The learned potential's fast quench often leaves such atoms, so boron's coordination here, and the properties that depend on it, needn't be a real glass's."}, "run_times": ["melt and quench on the learned potential PET-MAD-S 1.6 (with VASP's single points, to correct its pressure), 6 runs (97 to 102 atoms): 6,426 to 9,744 s each on 4 vCPUs (AMD EPYC).", "r²SCAN+rVV10 relaxation in VASP, 6 runs (97 to 102 atoms): 287 to 695 s each on 16 vCPUs (AMD EPYC, Intel Xeon).", "r²SCAN response to a field in VASP, 4 runs (99 to 102 atoms): 773 to 1,303 s each on 16 vCPUs (AMD EPYC, Intel Xeon).", "r²SCAN+rVV10 force constants in VASP, 4 runs (99 to 102 atoms): 456 to 829 s each on 16 vCPUs (AMD EPYC).", "r²SCAN+rVV10 elastic constants in VASP, 6 runs (97 to 102 atoms): 536 to 1,116 s each on 16 vCPUs (AMD EPYC, Intel Xeon).", "HSE06 levels in VASP, 4 runs (99 to 102 atoms): 121 to 705 s each on 16 vCPUs (AMD EPYC, Intel Xeon).", "r²SCAN optical spectrum in VASP, 4 runs (99 to 102 atoms): 423 to 1,318 s each on 16 vCPUs (AMD EPYC, Intel Xeon)."]}